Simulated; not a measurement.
{"formula": "Gd2Mo2C3", "space_group": "C2/m", "property": "magnetic ground state among collinear orders", "method": {"name": "r²SCAN", "program": "dft", "known_error": "On compounds whose moments are Gd's in our tests, it told rightly whether a magnet has a net moment or is an antiferromagnet in 74 of 88, and gave a net moment to 14 of the 68 antiferromagnets. Its competing phases and elements may have used one too. Put on one zero, their energies agreed within 0.13 meV per atom in nine of ten, but about one magnetic run in fifty ended in another state."}, "notes": ["The moments are spins alone, and a site's is that within a sphere whose radius is about 0.4 of its atom's shortest bond.", "r²SCAN can choose the wrong magnetic order in a metal."], "caution": "Some of these results are doubtful; see the notes after them.", "structure": {"cell": {"a": 11.896, "b": 3.365, "c": 5.773, "beta": 113.6}, "sites": [["Gd", "4i", 0.3917, 0, 0.1809], ["Mo", "4i", 0.1587, 0, 0.3238], ["C", "2a", 0, 0, 0], ["C", "4i", 0.2497, 0, 0.73]], "relaxed_in": "r²SCAN", "starting_structure": "a measured one from the Crystallography Open Database"}, "values": {"magnetic_order": "antiferromagnetic", "kind_of_order_is_decided_in_this_method": true, "net_moment_μB_per_formula_unit": 0.0, "site_moments_μB": {"Gd": [6.96, -6.96]}, "list_of_orders": [{"order": "the ground state's order (spins opposed in none of the Gd–Gd pairs at 3.36 Å, none at 3.55 Å, all at 3.59 Å and all at 3.91 Å)", "energy_meV_per_magnetic_atom": -4.0}, {"order": "parallel spins", "energy_meV_per_magnetic_atom": 0}, {"order": "spins opposed in all of the Gd–Gd pairs at 3.36 Å, none at 3.55 Å, half at 3.59 Å and none at 3.91 Å", "energy_meV_per_magnetic_atom": 0.2}, {"order": "spins opposed in all of the Gd–Gd pairs at 3.36 Å, none at 3.55 Å, half at 3.59 Å and all at 3.91 Å", "energy_meV_per_magnetic_atom": 1.6}]}, "ground_state": {"method": "r²SCAN", "program": "dft", "energy_above_hull_meV_per_atom": 0}, "notes_on_the_results": {"notes": ["By their coarse meshes of k-points, the list's energies can be several meV off.", "Learned potentials relaxed some other structures of this formula and put them higher, and DFT didn't calculate them, so one may still be lower.", "Spins are parallel out to 3.55 Å, and opposed in all of the Gd–Gd pairs at 3.60 Å and in all at 3.91 Å. The spins form (001) layers 1.9 to 3.4 Å apart, two up and two down.", "This is the lowest state found from 13 collinear starts. The list's distances and energies, per Gd, are from rougher runs with fewer k-points, on the structure relaxed from parallel spins. With the two compared states relaxed and with the full k-points, this state lies 4.4 meV per Gd below parallel spins. The list leaves out further states, from +3.4 up."]}}